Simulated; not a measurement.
{"formula": "Sr10Mg5W2Mo3O30", "space_group": "C2/m", "property": "elastic stiffness", "method": {"name": "r²SCAN, from the stresses under small strains with the atoms relaxed, at 0 K", "program": "dft", "known_error": "In our tests of r²SCAN on semiconductors and insulators without moments, the bulk modulus was typically 6% from the measured one (167 crystals), and the shear modulus 4%, mostly too high (57)."}, "notes": ["The values leave out spin–orbit coupling.", "The remaining notes are on the crystal's structure and ground state.", "The gap in r²SCAN is typically 20 to 30% too narrow, by our tests."], "caution": "Some of these results are doubtful; see the notes after them.", "structure": {"cell": {"a": 7.868, "b": 7.964, "c": 20.058, "beta": 101.31}, "sites": [["Sr", "4g", 0, 0.2498, 0], ["Sr", "8j", 0.1004, 0.25, 0.2008], ["Sr", "8j", 0.2001, 0.2501, 0.4002], ["Mg", "2c", 0, 0, 0.5], ["Mg", "4i", 0.2001, 0, 0.8999], ["Mg", "4i", 0.4, 0, 0.3002], ["W", "4i", 0.3001, 0, 0.1002], ["Mo", "2d", 0, 0.5, 0.5], ["Mo", "4i", 0.0998, 0, 0.6998], ["O", "4h", 0, 0.259, 0.5], ["O", "4i", 0.052, 0, 0.0859], ["O", "4i", 0.087, 0, 0.6035], ["O", "4i", 0.1128, 0, 0.796], ["O", "4i", 0.1479, 0, 0.3143], ["O", "4i", 0.2523, 0, 0.486], ["O", "4i", 0.2875, 0, 0.0037], ["O", "4i", 0.3127, 0, 0.1967], ["O", "4i", 0.3476, 0, 0.7137], ["O", "4i", 0.4518, 0, 0.8855], ["O", "4i", 0.4871, 0, 0.4038], ["O", "8j", 0.0999, 0.241, 0.6997], ["O", "8j", 0.1999, 0.2589, 0.8998]], "relaxed_in": "r²SCAN", "starting_structure": "a calculated one from the Materials Project"}, "values": {"bulk_modulus_GPa": null, "shear_modulus_GPa": null, "young_modulus_GPa": null, "poisson_ratio": null, "elastically_stable": null, "elastic_constants_GPa": null, "density_g_per_cm3": 5.75}, "ground_state": {"method": "r²SCAN", "program": "dft", "energy_above_hull_meV_per_atom": 0, "magnetic_order": "none"}, "notes_on_the_results": {"notes": ["A strain of about 1% moves atoms by up to 0.27 Å, too far for the stresses to be taken as linear in it, so there are no reliable elastic constants. The crystal is very soft along that motion, or unstable. Atoms of the site O3, counting that element's sites in the structure's order, move furthest, one of them roughly along [1−10], under the strain ε₁ = +0.7%, ε₂ = −0.7% (x along a and y in the plane of a and b).", "A linear fit to the stresses all the same gives, in GPa, C₁₁ = 209, C₁₂ = 137, C₁₃ = 75.6, C₂₂ = 208, C₂₃ = 108, C₃₃ = 233, C₄₄ = 60.9, C₅₅ = 84.9, C₆₆ = 61.4, C₁₅ = −1.7, C₂₅ = 0.2, C₃₅ = −0.6, C₄₆ = −3.1 (atoms relaxed under strains of about 1%, x along a and y in the plane of a and b). Hill's mean of those gives a bulk modulus of 143 GPa and a shear modulus of 60.2 GPa. These numbers may be far off, and don't count as results.", "The remaining notes are on the crystal's structure and ground state.", "The crystal's relaxation began in space group P-1 with 50 atoms in the primitive cell, and ended within 0.03 Å of the higher symmetry of space group C2/m."]}, "run_times": {"this_property": ["r²SCAN relaxation in a fixed cell for the elastic constants, 12 runs (50 atoms, 48 k-points): from 97 s (5 steps) to 4.6 min (11 steps) on 16 vCPUs (Intel Xeon), summing to 39 min."]}}